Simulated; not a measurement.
{"formula": "Yb3B5O12", "space_group": "Pmna", "property": "orbital make-up of the electronic states", "method": {"name": "r²SCAN, with Löwdin's projections of the states", "program": "our DFT code", "known_error": "In our tests on 61 crystals, our DFT code and VASP agreed within 0.05 eV on a centre and 1 point on a share nine times in ten, but another choice of orbitals often changes a share by 10 to 60% of itself, and typically moves a centre by 0.1 eV, or by 0.3 for an early metal's d and 0.7 for a metal's p."}, "notes": ["Our DFT code projects the states on free atoms' orbitals, made orthogonal by Löwdin's method, and our own script averages over energy, so counts and shares are approximate.", "A shell's centre is the mean energy of the middle 80% of its filled states, over all its element's atoms, and its marks are the means around their 10% and 90% points. Its count includes its share of the bonds, so a formally empty shell has one too.", "What a shell has below the lowest energy that is counted, as in the 2s bands of N, O and F, is left out, so its count can be short.", "Energies are from the valence-band top, and states are counted down to −12 eV. A shell may have gaps between its marks, so its centre is a mean and needn't be a level. Weight in a distant band can pull a mark far out, and the centre too.", "The shares of the highest filled and the lowest empty state are means over any states that are degenerate with them. Those within 0.3 eV can differ, since a flatter band nearby can outweigh that state.", "The rest of the states lies in shells that aren't named, such as most elements' outer s, or in no orbital, as between the atoms. Most metals' empty p shells aren't projected on, so their neighbours' counts and shares take in part of that weight.", "The d shell of Yb is wide enough to take in part of the neighbours' states, so its weight in the filled states can be too high.", "These states are calculated without spin–orbit coupling, which would split Yb 4f.", "The remaining notes are on the crystal's structure and ground state.", "The measured crystal that matches it was made under high pressure, and may be only metastable at normal pressure.", "r²SCAN binds trivalent Yb too weakly, by about 0.6 eV for each Yb atom beyond its usual error, and divalent YbCl₂ by 0.4, in our tests against measurement. It also puts Yb's filled 4f levels too high, which narrows the gap of a compound of divalent Yb or closes it.", "Beside the open 4f shell of trivalent Ce, Eu or Yb, the gap in r²SCAN usually opens at the 4f levels, and was 4 to 8 times too narrow in our tests on five oxides.", "With spin–orbit coupling a gap in r²SCAN is usually too narrow, so it needn't be nearer the real one than the gap without.", "r²SCAN can choose the wrong magnetic order, or give one to a crystal that really has none."], "caution": "The crystal's structure or ground state is in some doubt; see the notes after the results.", "structure": {"cell": {"a": 12.74, "b": 4.601, "c": 12.449}, "sites": [["Yb", "4e", 0.1321, 0, 0], ["Yb", "8i", 0.1358, 0.0017, 0.308], ["B", "4f", 0.3379, 0.5, 0], ["B", "4h", 0, 0.4562, 0.3739], ["B", "4h", 0, 0.4619, 0.1504], ["B", "8i", 0.2019, 0.4696, 0.8487], ["O", "4g", 0.25, 0.6555, 0.25], ["O", "4h", 0, 0.2398, 0.0718], ["O", "4h", 0, 0.2415, 0.6392], ["O", "4h", 0, 0.3051, 0.2626], ["O", "8i", 0.0957, 0.3351, 0.4265], ["O", "8i", 0.0948, 0.3437, 0.8546], ["O", "8i", 0.2047, 0.2209, 0.1512], ["O", "8i", 0.2335, 0.3112, 0.5647]], "relaxed_in": "r²SCAN", "starting_structure": "a calculated one from the Materials Project"}, "values": {"filled_shells": {"Yb 5d": {"electrons_per_atom": 1.1, "centre_eV": -3.46, "lower_mark_eV": -6.5, "upper_mark_eV": -1.2}, "Yb 4f": {"electrons_per_atom": 13.1, "centre_eV": -1.39, "lower_mark_eV": -2.5, "upper_mark_eV": -0.4}, "B 2p": {"electrons_per_atom": 1.1, "centre_eV": -5.73, "lower_mark_eV": -8.2, "upper_mark_eV": -3.5}, "O 2p": {"electrons_per_atom": 4.9, "centre_eV": -3.39, "lower_mark_eV": -7.1, "upper_mark_eV": -0.9}}, "shares_within_0.3_eV_of_the_valence_band_top_percent": {"Yb 4f": 72, "O 2p": 26, "Yb 5d": 1, "the rest": 1}, "shares_within_0.3_eV_of_the_conduction_band_bottom_percent": {"Yb 4f": 91, "O 2p": 7, "Yb 5d": 1, "the rest": 1}, "shares_of_the_highest_filled_state_percent": {"Yb 4f": 55, "O 2p": 42, "Yb 5d": 1, "B 2p": 1, "the rest": 1}, "shares_of_the_lowest_empty_state_percent": {"Yb 4f": 95, "O 2p": 3, "Yb 5d": 1, "the rest": 1}, "other_spins_edge_below_the_valence_band_top_eV": 0.27, "other_spins_edge_above_the_conduction_band_bottom_eV": 5.14, "top_and_bottom_have_opposite_spins": false}, "ground_state": {"method": "r²SCAN", "program": "our DFT code", "energy_above_hull_meV_per_atom": 0, "magnetic_order": "ferromagnetic", "kind_of_order_is_decided_in_this_method": false}, "notes_on_the_results": {"notes": ["The remaining notes are on the crystal's structure and ground state.", "The magnetic order is undecided, since the lowest states are too close to rank with confidence.", "The ground state's band edges weren't searched for again with spin–orbit coupling, so its gap with that may be too wide."]}, "run_times": {"this_property": ["Our DFT code, r²SCAN single point with density of states (80 atoms, 63 k-points, 300-point k-mesh for the density of states, spin-polarised): 33 min on 16 vCPUs (Intel Xeon)."]}}